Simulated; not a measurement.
{"reaction": "[Cu(H₂O)₆]²⁺ + C₃H₄N₂ ⇌ [Cu(C₃H₄N₂)(H₂O)₅]²⁺ + H₂O", "what": "Binding of C₃H₄N₂, to give Cu(II) with 1 × pyrazole, at a net charge of +2", "ligand": {"name": "pyrazole", "as_a_neutral_molecule": "C₃H₄N₂", "SMILES_without_its_movable_protons,_and_with_its_donors_numbered": "c1cc[n-:1][n:2]1"}, "about": "An equilibrium in water at 25 °C and infinite dilution, of the sort that decides what wet etches, cleans and polishes dissolve and keep in solution. A complex here has one central atom, and is given in its lowest form found, with whatever number of bound waters that has. Ions and ligands are crossed to fill series, so many of these species would really precipitate, polymerise or react further, or form too slowly to be seen, and none of that is considered.", "series": ["Binding of C₃H₄N₂, to give M(II) with 1 × pyrazole, at a net charge of +2", "Binding of L, with a charge of 0, to give Cu(II) with 1 × L, at a net charge of +2", "Binding of C₃H₄N₂, to give Cu(II) with n × pyrazole, at a net charge of +2"], "method": {"solvent": "There are two models of the water, both inside a continuum. The fuller one gives each solute 12 explicit outer waters, beyond any that are bound to its centre. The other has no outer waters. The continuum has no hydrogen bonds, and hydrates small or highly charged ions too weakly, so without outer waters a reaction that neutralises charge is often too favourable by many powers of ten.", "structures": "The learned potential OrbMol-v2, with a cheap continuum and corrections from DFT, searched the number of bound waters, the donors, the protons' places, the shape and the conformation. The lowest forms were then relaxed in B3LYP-D4 by PySCF, in C-PCM water with SMD's radii, with def2-SVP on H to F, def2-TZVP on heavier atoms (less the main groups' f functions), and diffuse functions on N, chalcogens and halogens. They were ranked by their free energy in ωB97M-V, the main method, less 8 kJ/mol for each bound water, which is our estimate of its gain from outer waters. The lowest was given outer waters, as were any close second and any likely form with one or two more bound waters, which may last only among outer ones. The lowest of those was then taken, by that method and the potential's vibrations, or by DFT's own where those were in doubt. It's used in every method. The model with no outer waters uses the form from which that cluster was begun, which needn't be its own lowest. Except under its clusters, a species is described below as it is with no outer waters.", "outer_waters": "The learned potential searched about 250 arrangements of the outer waters on that form, and B3LYP-D4 relaxed the whole of the likeliest cluster in which the solute keeps its protons and ligands. Its vibrations are from one-sided differences of DFT's forces, less the potential's estimate of their anharmonic error. A solute X has the chemical potential of X(H₂O)₁₂, less that of (H₂O)₁₂ at a twelfth of the liquid's concentration. One minimum so stands for the liquid's many arrangements. Bound waters may come off as it relaxes, which leaves more than 12 outer ones, and those further ones are subtracted at water's own chemical potential. The solute's conformation isn't searched again among the waters, so it may keep an inner hydrogen bond that they would really open. A free ligand, or an ion with only water's ligands, usually has the mean of two or three independent searches. Any CCSD(T) value with outer waters is ωB97M-V's, plus what CCSD(T) changes in the reaction without them, in which each proton is for this counted as H₃O⁺ less H₂O. There is none if a species has another form among the waters.", "free_energies": "All methods share the terms for nuclear motion: a rigid rotor with B3LYP-D4's unscaled harmonic vibrations, from differences of its forces, with Grimme's free-rotor entropy for modes under about 100 cm⁻¹. Small imaginary wavenumbers, which waters' nearly free turns often give, count as real. The terms include the spin's multiplicity and the symmetry number, which for a complex and its clusters is that of its donors on the nearest ideal polyhedron, halved if it's chiral and its ligand isn't. A linear complex has the whole molecule's, if that is larger. Other forms, conformers and orbital degeneracy aren't counted. Solutes are at 1 mol/L, and water is the pure liquid.", "energies": "Final energies are single points by PySCF, in the def2-TZVPD basis with density fitting, in SMD's continuum of water at 25 °C, with SMD18's radii for Br and I and at least 2 Å for each metal. Elements past Kr have def2's scalar-relativistic core potentials, and there is no other relativity, no spin–orbit coupling and no counterpoise correction. The second continuum is C-PCM, with 1.2 times the van der Waals radii (1.32 Å for H, and at least 2.4 Å for metals) and no surface tensions. The values in a vacuum are on the same structures. There most ions with two or more negative charges don't bind their last electrons, which only the basis holds in. Open shells are unrestricted. Several fillings of the centre's open shell were tried where its levels lie close.", "water": "With outer waters, a water molecule's chemical potential is the step from (H₂O)₁₂ to (H₂O)₁₃, by the means of about 16 searches of each. Without them, it's that of one molecule in the continuum, at 55.34 mol/L.", "properties": "Charges, spins and Wiberg's bond orders are of ωB97M-V's orbitals in SMD, in intrinsic atomic orbitals that are built on the free atoms' Hartree–Fock orbitals. The frontier levels are that calculation's too, where the lowest empty one is often a diffuse state, and the dipole is about the centre of mass.", "tests": "Of 464 species that were searched again with twice the starts, 13 came out over 14 kJ/mol lower with outer waters, which is 2.5 powers of ten in a constant, and 13 as much higher. The largest fall was 25 kJ/mol. Of 925 searches of outer waters on ions that had several, 1 ended over 25 kJ/mol above their middle one, or the lower of two. Such a stray is left out, but wouldn't be noticed in a complex with a ligand, which nearly always has only one. In 189 reactions with no outer waters, ωB97M-V/def2-QZVPPD was 2.9 kJ/mol from the main method on average (4.2% of their free energies' mean size). In 189 reactions with no outer waters, ωB97M-V by Psi4 was 0.9 kJ/mol from the main method on average (1.3% of their free energies' mean size).", "runs": "The runs below include those on rival forms, whose warnings needn't apply to the forms that are used."}, "results": [{"model": "with 12 outer waters", "equation": "[Cu(H₂O)₆]²⁺ + C₃H₄N₂ ⇌ [Cu(C₃H₄N₂)(H₂O)₅]²⁺ + H₂O", "known_error": "Against 553 binding constants that were measured, or follow from measured constants, ωB97M-V's values with 12 outer waters were 2.5 powers of ten off on average (50% of their mean size), with a mean error of +1.8. The other methods' average misses were: PBE0-D3(BJ) 3.3, r²SCAN-D4 2.9, CCSD(T) 2.5 (on 131). Between like-charged cases that differ only in the ion or the ligand, the 2741 changes were off by 67% of their measured mean size, and 92% of the 1754 of a power of ten or more had the right sign. Within one oxidation state, the 2708 changes were off by 67% of their measured mean size, and 92% of the 1736 of a power of ten or more had the right sign. The check of ωB97M-V, whose marks were 2 powers of ten, 50% and 85%, was missed. For the 270 with a ligand that we class, like this one, as binding by one donor, the mean error was +0.3, with a standard deviation of 1.9. For the 78 with this case's charges, the mean error was +2.4, with a standard deviation of 1.8. For the 59 with this ion, the mean error was +2.8, with a standard deviation of 2.0. Too few have this ligand to give an error for those.", "scatter": "Independent searches of one solute's outer waters scatter by about 6 kJ/mol, which here is a standard deviation of about 1.3 in the value.", "log₁₀ K of binding": {"ωB97M-V": 4.4, "PBE0-D3(BJ)": 4.4, "r²SCAN-D4": 4.5}, "agreement": "The 3 methods agree in sign, and span 0.1, or 2% of ωB97M-V's value. They share the structures and the model of the water, whose errors aren't in that spread."}, {"model": "with no outer waters", "equation": "[Cu(H₂O)₆]²⁺ + C₃H₄N₂ ⇌ [Cu(C₃H₄N₂)(H₂O)₅]²⁺ + H₂O", "known_error": "Against 553 binding constants that were measured, or follow from measured constants, ωB97M-V's values with no outer waters were 9.3 powers of ten off on average (185% of their mean size), with a mean error of +9.3. The other methods' average misses were: PBE0-D3(BJ) 10.0, r²SCAN-D4 10.1, LC-ωPBE-D3(BJ) 10.4, CCSD(T) 9.1 (on 188). Between like-charged cases that differ only in the ion or the ligand, the 2741 changes were off by 121% of their measured mean size, and 93% of the 1754 of a power of ten or more had the right sign. Within one oxidation state, the 2708 changes were off by 120% of their measured mean size, and 93% of the 1736 of a power of ten or more had the right sign. The check of ωB97M-V, whose marks were 2 powers of ten, 50% and 85%, was missed. For the 270 with a ligand that we class, like this one, as binding by one donor, the mean error was +6.9, with a standard deviation of 5.1. For the 78 with this case's charges, the mean error was +4.3, with a standard deviation of 3.5. For the 59 with this ion, the mean error was +9.6, with a standard deviation of 5.4. Too few have this ligand to give an error for those.", "log₁₀ K of binding": {"ωB97M-V": 4.2, "PBE0-D3(BJ)": 4.9, "r²SCAN-D4": 4.7, "LC-ωPBE-D3(BJ)": 5.8}, "agreement": "The 4 methods agree in sign, and span 1.6, or 38% of ωB97M-V's value. They share the structures and the model of the water, whose errors aren't in that spread.", "in_another_continuum": {"ωB97M-V in C-PCM": 5.8}}], "free_energy's_parts_kJ_per_mol": {"ωB97M-V energy in a vacuum": -118.4, "ωB97M-V SMD solvation": 78.3, "B3LYP-D4 nuclear motion, with spin and symmetry": 16.2, "total with no outer waters": -24.0, "ωB97M-V change to the model with outer waters": -1.0, "total with 12 outer waters": -25.0}, "species": [{"species": "[Cu(H₂O)₆]²⁺", "spin": "doublet", "spins_tried": ["doublet"], "ωB97M-V_⟨S²⟩": 0.751, "coordination_number": 6, "shape": "octahedral", "bonds_to_the_centre": [{"donor": "H₂O", "B3LYP-D4_lengths_Å": [2.022, 2.025, 2.027, 2.028, 2.302, 2.309], "ωB97M-V_bond_orders": [0.18, 0.18, 0.18, 0.18, 0.07, 0.07]}], "ωB97M-V_charges_e": {"Cu": 1.49, "H₂O, on average": 0.09}, "ωB97M-V_spin_on_the_centre": 0.81, "most_positive_proton": {"on": "O", "ωB97M-V_charge_e": 0.442, "B3LYP-D4_bond_length_Å": 0.973}, "ωB97M-V_levels_eV": {"highest filled": -11.1, "lowest empty": -1.126}, "ωB97M-V_dipole_D": 3.8, "ωB97M-V_SMD_solvation_energy_kJ_per_mol": -919.8, "B3LYP-D4_zero_point_energy_kJ_per_mol": 385.2, "B3LYP-D4_symmetric_stretch_of_the_bonds_to_the_centre_cm⁻¹": 373, "symmetry_number": 24, "searched": {"relaxations by the learned potential": 264, "constitutions ranked by DFT": 8, "forms that DFT began to relax": 6}, "other_forms": [{"form": "[Cu(H₂O)₅]²⁺", "spin": "doublet", "shape": "square pyramidal", "donors": {"H₂O": 5}, "free_energy_above_it_with_no_outer_waters_kJ_per_mol": {"ωB97M-V": 5.5, "PBE0-D3(BJ)": 2.9, "r²SCAN-D4": 5.8, "LC-ωPBE-D3(BJ)": -0.2}}, {"form": "[Cu(H₂O)₄]²⁺", "spin": "doublet", "shape": "square planar", "donors": {"H₂O": 4}, "free_energy_above_it_with_no_outer_waters_kJ_per_mol": {"ωB97M-V": 33.1, "PBE0-D3(BJ)": 29.0, "r²SCAN-D4": 35.6, "LC-ωPBE-D3(BJ)": 23.6}}], "its_clusters_with_outer_waters": [{"hydrogen_bonds_given_to_the_outer_waters": 12, "hydrogen_bonds_taken_from_them": 5, "ωB97M-V_charge_on_them_e": 0.58, "B3LYP-D4_bonds_to_the_centre_Å": {"H₂O": [2.018, 2.023, 2.03, 2.035, 2.403, 2.435]}, "ωB97M-V_chemical_potential_less_that_with_no_outer_waters_kJ_per_mol": -25.5}, {"hydrogen_bonds_given_to_the_outer_waters": 12, "hydrogen_bonds_taken_from_them": 4, "ωB97M-V_charge_on_them_e": 0.6, "B3LYP-D4_bonds_to_the_centre_Å": {"H₂O": [1.963, 1.994, 2.066, 2.082, 2.33, 2.508]}, "ωB97M-V_chemical_potential_less_that_with_no_outer_waters_kJ_per_mol": -27.8}, {"hydrogen_bonds_given_to_the_outer_waters": 12, "hydrogen_bonds_taken_from_them": 4, "ωB97M-V_charge_on_them_e": 0.62, "B3LYP-D4_bonds_to_the_centre_Å": {"H₂O": [2.004, 2.019, 2.022, 2.033, 2.425, 2.428]}, "ωB97M-V_chemical_potential_less_that_with_no_outer_waters_kJ_per_mol": -25.9}]}, {"species": "C₃H₄N₂", "spin": "singlet", "the_ligands'_movable_protons_are_on": {"ring N": 1}, "most_positive_proton": {"on": "N", "ωB97M-V_charge_e": 0.366, "B3LYP-D4_bond_length_Å": 1.018}, "ωB97M-V_most_negative_donor's_charge_e": -0.34, "ωB97M-V_levels_eV": {"highest filled": -9.419, "lowest empty": 1.356}, "ωB97M-V_dipole_D": 3.29, "ωB97M-V_SMD_solvation_energy_kJ_per_mol": -28.4, "B3LYP-D4_zero_point_energy_kJ_per_mol": 186.8, "symmetry_number": 1, "searched": {"relaxations by the learned potential": 132, "constitutions ranked by DFT": 1, "forms that DFT began to relax": 1}, "its_clusters_with_outer_waters": [{"hydrogen_bonds_given_to_the_outer_waters": 1, "hydrogen_bonds_taken_from_them": 2, "ωB97M-V_charge_on_them_e": -0.06, "ωB97M-V_chemical_potential_less_that_with_no_outer_waters_kJ_per_mol": 16.0}, {"hydrogen_bonds_given_to_the_outer_waters": 1, "hydrogen_bonds_taken_from_them": 2, "ωB97M-V_charge_on_them_e": -0.07, "ωB97M-V_chemical_potential_less_that_with_no_outer_waters_kJ_per_mol": 16.1}, {"hydrogen_bonds_given_to_the_outer_waters": 1, "hydrogen_bonds_taken_from_them": 2, "ωB97M-V_charge_on_them_e": -0.06, "ωB97M-V_chemical_potential_less_that_with_no_outer_waters_kJ_per_mol": 13.5}]}, {"species": "[Cu(C₃H₄N₂)(H₂O)₅]²⁺", "spin": "doublet", "spins_tried": ["doublet"], "ωB97M-V_⟨S²⟩": 0.751, "coordination_number": 6, "shape": "octahedral", "opposite_each_other": ["H₂O and H₂O", "H₂O and H₂O", "H₂O and ring N of C₃H₄N₂"], "bonds_to_the_centre": [{"donor": "ring N of C₃H₄N₂", "B3LYP-D4_lengths_Å": [1.966], "ωB97M-V_bond_orders": [0.27]}, {"donor": "H₂O", "B3LYP-D4_lengths_Å": [2.015, 2.079, 2.079, 2.298, 2.359], "ωB97M-V_bond_orders": [0.18, 0.15, 0.15, 0.07, 0.06]}], "ωB97M-V_charges_e": {"Cu": 1.45, "C₃H₄N₂": 0.15, "H₂O, on average": 0.08}, "ωB97M-V_spin_on_the_centre": 0.78, "the_ligands'_movable_protons_are_on": {"ring N": 1}, "most_positive_proton": {"on": "O", "ωB97M-V_charge_e": 0.442, "B3LYP-D4_bond_length_Å": 0.973}, "ωB97M-V_levels_eV": {"highest filled": -9.97, "lowest empty": -0.981}, "ωB97M-V_dipole_D": 9.96, "ωB97M-V_SMD_solvation_energy_kJ_per_mol": -839.1, "B3LYP-D4_zero_point_energy_kJ_per_mol": 512.1, "symmetry_number": 4, "searched": {"relaxations by the learned potential": 528, "constitutions ranked by DFT": 27, "forms that DFT began to relax": 10}, "other_forms": [{"form": "[Cu(C₃H₄N₂)(H₂O)₄]²⁺", "spin": "doublet", "shape": "square pyramidal", "donors": {"ring N of C₃H₄N₂": 1, "H₂O": 4}, "the_ligands'_movable_protons_are_on": {"ring N": 1}, "free_energy_above_it_with_no_outer_waters_kJ_per_mol": {"ωB97M-V": 7.1, "PBE0-D3(BJ)": 4.2, "r²SCAN-D4": 6.8, "LC-ωPBE-D3(BJ)": 1.0}}], "B3LYP-D4_harmonic_wavenumbers_cm⁻¹": "38 48 61 61 78 86 95 101 106 111 124 140 147 159 176 199 206 209 222 224 292 298 318 344 380 387 426 466 475 525 609 615 624 650 664 715 782 898 923 940 960 1050 1071 1136 1210 1286 1401 1444 1521 1560 1573 1573 1578 1580 1583 3266 3275 3284 3505 3731 3737 3740 3760 3761 3803 3813 3817 3839 3842", "B3LYP-D4_atoms_Å": "Cu 0.000 0.000 0.000; C 1.967 1.334 3.325; C 0.926 2.254 3.407; C 0.095 1.963 2.312; N 0.603 0.936 1.620; N 1.734 0.567 2.244; H 2.843 1.171 3.949; H 0.787 3.030 4.156; H -0.831 2.435 1.992; O 1.129 1.265 -1.202; O -0.548 -1.057 -1.625; O -1.122 -1.335 1.132; O 1.896 -1.388 0.205; O -1.877 1.296 -0.277; H -1.176 -2.219 0.731; H 2.525 -1.337 -0.533; H 0.776 1.360 -2.103; H -1.171 -0.578 -2.198; H -2.697 0.782 -0.351; H 2.272 -0.215 1.862; H 1.708 -2.333 0.313; H -0.784 -1.479 2.032; H 1.194 2.170 -0.853; H -1.856 1.846 -1.076; H 0.198 -1.307 -2.197", "its_clusters_with_outer_waters": [{"hydrogen_bonds_given_to_the_outer_waters": 10, "hydrogen_bonds_taken_from_them": 4, "ωB97M-V_charge_on_them_e": 0.48, "B3LYP-D4_bonds_to_the_centre_Å": {"ring N of C₃H₄N₂": [1.984], "H₂O": [2.008, 2.056, 2.069, 2.381, 2.477]}, "ωB97M-V_chemical_potential_less_that_with_no_outer_waters_kJ_per_mol": -21.2}], "the_first_cluster's_B3LYP-D4_atoms_Å": "Cu 0.000 0.000 0.000; C 1.751 1.745 3.269; C 0.540 2.419 3.401; C -0.265 1.928 2.357; N 0.417 1.023 1.648; N 1.633 0.925 2.208; H 2.672 1.785 3.847; H 0.276 3.161 4.150; H -1.283 2.187 2.082; O 0.988 1.397 -1.140; O -0.306 -1.146 -1.620; O -0.981 -1.380 1.188; O 2.196 -1.079 0.385; O -2.080 1.108 -0.338; H -1.162 -2.212 0.689; H 2.776 -0.854 -0.368; H 0.467 1.660 -1.946; H -1.018 -0.768 -2.197; H -2.632 0.913 0.453; H 2.286 0.239 1.813; H 2.147 -2.051 0.432; H -0.384 -1.668 1.935; H 1.124 2.251 -0.642; H -1.958 2.085 -0.395; H 0.505 -1.302 -2.204; O -3.236 0.065 1.938; H -2.502 -0.573 1.795; H -4.048 -0.448 1.808; O 3.341 0.202 -1.834; H 4.110 0.757 -2.029; H 2.590 0.810 -1.636; O 0.701 -2.427 2.985; H 1.124 -2.970 2.283; H 1.398 -1.827 3.293; O -3.276 5.745 -1.045; H -2.955 6.538 -1.503; H -4.096 5.512 -1.508; O 1.785 -1.675 -3.105; H 2.121 -2.521 -2.718; H 2.446 -1.005 -2.819; O -0.560 2.258 -3.173; H -1.233 1.550 -3.303; H -0.205 2.468 -4.050; O 1.143 3.834 -0.016; H 1.194 3.851 0.952; H 0.185 3.954 -0.228; O -1.426 3.707 -0.926; H -1.199 3.409 -1.832; H -2.087 4.433 -1.021; O -0.940 -3.541 -0.461; H -0.778 -2.831 -1.126; H -1.609 -4.134 -0.834; O 1.527 -3.870 0.679; H 1.743 -4.760 0.998; H 0.615 -3.926 0.302; O -2.308 0.194 -2.827; H -2.494 0.528 -1.910; H -3.143 -0.136 -3.190; O 2.774 -3.925 -1.875; H 2.371 -3.935 -0.978; H 2.523 -4.774 -2.271"}], "run_times": ["a search by a learned potential (OrbMol-v2, with a cheap continuum), with single points by B3LYP-D4 in C-PCM water in PySCF, 4 runs (3 to 25 atoms): 18 to 440 s each on 8 vCPUs (AMD EPYC, Intel Xeon).", "relaxation of the likeliest forms by B3LYP-D4 in C-PCM water, in PySCF, 2 runs (19 to 22 atoms): 134 to 597 s each on 8 vCPUs (AMD EPYC).", "a search by a learned potential (OrbMol-v2, with a cheap continuum), with single points and forces by B3LYP-D4 in C-PCM water in PySCF, 3 runs (19 to 25 atoms): 230 to 813 s each on 8 vCPUs (AMD EPYC).", "relaxation of the likeliest forms by B3LYP-D4 in C-PCM water, in PySCF, 2 runs (3 to 9 atoms): 17 to 26 s each on 4 vCPUs (AMD EPYC).", "vibrations by B3LYP-D4 in C-PCM water, in PySCF, 2 runs (3 to 9 atoms): 5 to 80 s each on 4 vCPUs (AMD EPYC, Intel Xeon).", "def2-TZVPD single points in PySCF, in four functionals in SMD water, and in ωB97M-V also in C-PCM and a vacuum, 10 runs (3 to 25 atoms): 11 to 1,302 s each on 4 vCPUs (AMD EPYC, Intel Xeon).", "vibrations by B3LYP-D4 in C-PCM water, in PySCF, 5 runs (13 to 25 atoms): 98 to 898 s each on 16 vCPUs (AMD EPYC, Intel Xeon).", "a search of outer waters by a learned potential (OrbMol-v2, with a cheap continuum), 7 runs (45 to 61 atoms): 779 to 1,206 s each on 32 vCPUs (AMD EPYC).", "relaxation with outer waters by B3LYP-D4 in C-PCM water, in PySCF, 6 runs (45 to 55 atoms): 387 to 1,263 s each on 16 vCPUs (AMD EPYC).", "vibrations with outer waters by B3LYP-D4 in C-PCM water, in PySCF, 17 runs (45 to 61 atoms): 1,292 to 2,150 s each on 32 vCPUs (AMD EPYC, Intel Xeon).", "def2-TZVPD single points in PySCF, in three functionals in SMD water, 6 runs (45 to 55 atoms): 629 to 1,498 s each on 16 vCPUs (AMD EPYC).", "relaxation of the likeliest forms by B3LYP-D4 in C-PCM water, in PySCF (25 atoms): 1,302 s on 16 vCPUs (AMD EPYC).", "relaxation with outer waters by B3LYP-D4 in C-PCM water, in PySCF (61 atoms): 1,562 s on 32 vCPUs (AMD EPYC).", "def2-TZVPD single points in PySCF, in three functionals in SMD water (61 atoms): 1,434 s on 32 vCPUs (AMD EPYC)."]}